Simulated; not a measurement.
{"title": "Selective deposition: Hf(NMe₂)₄ [tetrakis(dimethylamido)hafnium] on a layer of the inhibitor Hacac [acetylacetone (enol)] on bare Ru(0001)", "layer": {"each_molecule_binds_by": "Hacac → C₅H₇O₂* + ½ H₂", "molecules_in_the_full_cell": 4, "molecules_per_nm2": 2.5, "note": "The layer is taken as given here, whether or not it would form and last at a process's temperature."}, "notation": "A star marks what is bound to the surface, and an inhibitor's group is written as its formula in square brackets.", "series": [{"series": "Selective deposition: Hf(NMe₂)₄ [tetrakis(dimethylamido)hafnium] on a layer of Hacac [acetylacetone (enol)] on each surface", "what_changes": "the surface"}, {"series": "Selective deposition: each precursor on a layer of Hacac [acetylacetone (enol)] on bare Ru(0001)", "what_changes": "the precursor"}, {"series": "Selective deposition: Hf(NMe₂)₄ [tetrakis(dimethylamido)hafnium] on a layer of each inhibitor on bare Ru(0001)", "what_changes": "the inhibitor"}], "method": {"slab": "The slab was cut from the bulk crystal, with 4 atomic layers. The lowest 2 are held at the bulk's places. Its pattern was then repeated in a wider cell. Learned potentials proposed the layer's packing. For this record DFT relaxed all but the 50 held atoms of the slab's 156 (Ru₁₀₀C₂₀H₂₈O₈), in a periodic cell of 13.49 by 13.49 Å at 120° (1.57 nm²) that is 30 Å high. Those atoms and that height are the full layer's.", "dft": "Plane-wave PAW DFT, with a cutoff of 540 eV (around which the plane waves fade out), a 2×2 mesh of k-points shifted from Γ by 0.5 and 0.5 of a step, Gaussian smearing of 0.2 eV and a dipole correction. Each gas is one molecule in a box, at the same cutoff. Structures were converged on r²SCAN+rVV10's own forces, to 0.05 eV/Å, or at worst 0.1, unless a doubt says otherwise, by our optimiser, in which a learned potential only chooses the next point. Each energy is then a single point with a search for lower electronic states, magnetic ones included. The values in optB88-vdW and rev-vdW-DF2 are such single points on r²SCAN+rVV10's structures, and not those methods' own minima or saddles.", "search": "The structures were proposed by the potential PET-MAD (PET-MAD-S 1.6, learned from r²SCAN without spin), with D3(BJ) added. For binding, the whole precursor was dropped on the layer from up to 30 starts, and the lowest were briefly annealed with the layer. A reaction's own start counts as bound too, unless the potential's way in to it has a hump that would hinder it. A lower start behind such a hump is noted, or listed as a reaction if it binds by over 1.8 eV. Each search's energies count from the lowest, in DFT, of a few forms of the layer alone, among them any lower one that it had itself made. These reactions were searched, unless a note says otherwise: the sort that is fastest on the clean face and up to two others, at the roomiest places that the layer leaves, and the likeliest of a few sorts of attack on the inhibitor. For each, the precursor was lowered into the layer from up to 30 starts, held with its bonds half made, and annealed. The lowest structures were climbed to saddles, or scanned along those bonds. Where the top was low, the precursor was also drawn back out by stages, to look for a higher point on its way in. DFT then converged the best path's top and its products, but didn't follow the path between them. A saddle has a negative curvature in DFT along the reacting bonds, and may have soft unstable motions besides. Where none was reached, the top is a structure that springs held, without the springs' energy, which can lie above or below the true saddle. Where the way in has a top too, the values are for the one whose free energy at 500 K is estimated to be higher, and each rate takes whichever is higher by its own method and temperature. A second learned potential also annealed some of the best structures, and its structure is used where DFT found that clearly lower. A lower pose or path, or another reaction altogether, may exist.", "warnings": "The optimiser's points go through the program's interface for dynamics, which can warn of a trajectory's energy whenever the search jumps to an unrelated structure. A real change of electronic state at a given structure shows against its single point, and is then listed as a doubt.", "states": "All of these are r²SCAN+rVV10's, unless a key names another method. An atom's number is its place in the cell, and a bonded neighbour is any atom within about 1.3 times the sum of the covalent radii, which at a saddle can be a mere contact. Energies count from the surface before the step, with any arriving gas far away. The dipole is the whole cell's, and is positive where its positive end is on top. The room above a site is the mean distance to the inhibitors' nearest heavy atom from points 1.5, 3 and 4.5 Å above it, each counted up to 6 Å. Positions are those of the precursor and the atoms that hold it, with the vacuum along +z.", "rates": "Rates are by transition-state theory, from each named method's energies on r²SCAN+rVV10's structures, with a value for each temperature. The spread is the range of the methods' logarithms. rev-vdW-DF2 and optB88-vdW are close kin, so their agreement shows little. Gases are ideal, with their translation, rigid rotation, symmetry number and spin. Estimated vibrations come from a rule of ours, which turns a gas's rigid motions into soft vibrations and is fitted to calculated ones, so their prefactors are only typical ones. On 919 calculated states, most of them outside that fit, it misses the free energy's thermal part by 12% on average (about 13-fold in a rate at 280 °C), and by far more with bulky ligands, so it's shifted to match a like calculated state where there is one. For a bulky precursor that is bonded or reacting on an insulator's layer, that shift instead comes from fits of ours to how tightly its structure is held, made on about 4,000 calculated states. With each face left out in turn, they miss those states' thermal part by 5% on average (about threefold in a rate at 250 °C). They're less sure in the most crowded states, and at a top that is no saddle. On a conductor's layer the same fits are used, and are less sure, since they were made on insulators. They're corrected there by half of their mean miss on the clean face, for that precursor or else for others. Every site is taken to cover 0.2 nm², to match the calculated one, to ignore its neighbours and to trap each molecule that strikes it while it's empty. Desorption follows from that by detailed balance. “At once” marks a constant over kT/h, about 10¹³ s⁻¹, where this theory fails and no spread is given. A reaction's rate is how fast an unreacted site is converted for good, if that were its only reaction. A product can fall back until its by-product leaves, or until a further step uses it up, which is assumed to take a second. Only the time that a site spends unreacted is counted, so a rate can exceed that step's. An H atom that splits off an arriving molecule on a metal is assumed not to return. The rate includes the wait for a molecule, so it can't exceed the collisions, and methods that all reach that limit may still differ on the barrier. Tunnelling, other conformers and a weakly bound molecule's free gliding are left out, so the spread isn't the whole error. These are single steps on an ideal face, and not rates of growth."}, "known_errors": ["This method's transition states missed our check against measurements: r²SCAN+rVV10 put 18 of 19, mostly of small molecules on silicon and metals, lower against the gas than experiments do, and was off by 0.38 eV on average (76% of their mean size, or 3.7 decades in a rate at 250 °C), and rev-vdW-DF2 by 0.30 eV (59%). A second check judged r²SCAN+rVV10's mean errors by pass marks that we fixed beforehand. Its measurements are mostly of small molecules, and its desorptions mostly of weakly bound ones, near 200 K. The 55 free-energy barriers to desorption from metals were 22% off, mostly too high, which passes, but is no better than guessing one value for all (rev-vdW-DF2 was 30% off, mostly too low, and misses). Without Au and Ag r²SCAN+rVV10's error is 32%, which would miss. The 31 on bare oxides and graphite were 18% off, which passes (rev-vdW-DF2 was 29% off, and misses). The 20 prefactors of desorption were 1.5 decades off, mostly too high, which only just passes, but is no better than guessing one value for all. The 16 free-energy barriers to a first reaction on metals were 26% off, mostly too low, which misses (rev-vdW-DF2 was 26% off, mostly too low, and misses). The 14 free-energy barriers to a layer's decomposition on metals were 51% off, mostly too high, which misses, and is no better than guessing one value for all (rev-vdW-DF2 was 50% off, and misses). The worst was four times too high, in a perfect layer that left its fragments no free site, and 3 more layers gave no value. The 10 chances that a precursor reacts at a collision were 4.2 decades off, too high in 8, which misses, and is no better than guessing one value for all (rev-vdW-DF2 was 4.0 decades off, too high in 8, and misses). About half of those references are our estimates from the dose that saturates a face, whereas the calculation is for its best site. The 12 chances that H₂ or CH₄ reacts at a collision with a metal were 1.6 decades off, too high in 12, which passes (rev-vdW-DF2 was 1.0 decades off, too high in 10, and passes). The 43 full layers' densities were 27% off, which misses. On metals the outcome was right for 42 of 43 molecules that react on heating, and 18 of 27 that leave whole, which misses. Another 5 of its slowest cases hadn't ended. No rate was checked for a precursor of Mo, Ru or Hf, on a native oxide, or for any precursor on a layer.", "The layer is one packing in a small periodic cell, on an ideal slab, and a missing molecule repeats in every cell. A real layer has a range of gaps, and boundaries and dirt, and can spread aside to make room. A co-reactant can also change it, as by hydrolysing a silane's remaining ligands. So these numbers don't say whether a real film grows. No barrier in a layer has been checked against a measurement.", "Forty cases on layers were searched again, from another seed and with twice the effort. In r²SCAN+rVV10, 76 bound states moved by 0.06 eV on average (5% of the binding), and three were lower by 0.2 to 0.9 eV. 126 reactions' tops moved by 0.15 eV (13% of their mean distance from the gas's level): 12 were lower by 0.2 to 1.3 eV, and 14 higher by 0.2 to 1.0. So the fastest rate at 250 °C moved over a hundredfold on 17 of 75 faces. Both searches share their potentials and their rules for sites, and can miss the same path.", "Outside the rates, energies are electronic ones, extrapolated to no smearing, with no zero-point, thermal or entropy terms and no spin–orbit coupling. They hold for this slab and coverage, and the slab's size wasn't varied for this case.", "These are calculated steps on ideal slabs, and no forecast of whether or where a film grows, even where the methods agree. A rule that we built on such steps called 22 of 50 published cases of selective deposition rightly (44%), where always saying “no selectivity” gets 25."], "on_the_full_layer": {"the_layer_alone": {"room_above_the_roomiest_site_Å": 2.9, "work_function_eV": 3.36, "dipole_e_Å": 1.52}, "binding": {"value": {"quantity": "adsorption energy of the whole precursor, which is negative where it binds", "eV": {"r²SCAN+rVV10": -0.98, "optB88-vdW": -1.17, "rev-vdW-DF2": -0.83}, "agreement": "The slab's 3 methods with dispersion agree on the sign, and span 0.34 eV, or 35% of r²SCAN+rVV10's value."}, "held_by": "no bond or hydrogen bond, going by distances", "shortest_distances_Å": {"its H to an inhibitor's H": 2.15}, "height_of_its_Hf_above_the_undisturbed_layer's_highest_heavy_atom_Å": 0.4, "bader_charge_of_the_bound_molecule_e": 0.03}, "reactions": [{"sort": "scission of one of its C–H bonds", "equation": "Hf(NMe₂)₄ → C₈H₂₃HfN₄* + H*, by C–H scission", "outcome": "DFT converged a saddle, which in the learned potential leads from the whole precursor to the products.", "doubts": ["Some of these results are doubtful; see the notes after them."], "values": [{"quantity": "energy of the saddle, from the layer and the gas apart", "eV": {"r²SCAN+rVV10": 0.07, "optB88-vdW": 0.03, "rev-vdW-DF2": 0.33}, "agreement": "The slab's 3 methods with dispersion agree on the sign, and span 0.30 eV, about a value near zero."}, {"quantity": "barrier, from the bound precursor to the saddle", "eV": {"r²SCAN+rVV10": 1.05, "optB88-vdW": 1.2, "rev-vdW-DF2": 1.16}, "agreement": "The slab's 3 methods with dispersion span 0.15 eV, or 14% of r²SCAN+rVV10's value."}, {"quantity": "that top less the same reaction's on the clean face, each from its own reactants apart, in its own cell and at its own best site, which needn't be the same one", "eV": {"r²SCAN+rVV10": 3.64, "optB88-vdW": 2.76, "rev-vdW-DF2": 3.17}, "agreement": "The slab's 3 methods with dispersion agree on the sign, and span 0.88 eV, or 24% of r²SCAN+rVV10's value."}, {"quantity": "reaction energy with all the products on the surface, from the layer and the gas apart", "eV": {"r²SCAN+rVV10": -0.69, "optB88-vdW": -0.86, "rev-vdW-DF2": -0.51}, "agreement": "The slab's 3 methods with dispersion agree on the sign, and span 0.35 eV, or 51% of r²SCAN+rVV10's value."}], "states": [{"state": "the reaction's top", "energy_eV": 0.07, "lengths_Å": {"C158–H162": 1.41, "H162–Ru92": 1.86, "C158–Ru97": 2.97}, "height_of_its_Hf_above_the_undisturbed_layer's_highest_heavy_atom_Å": -0.9, "bonded_neighbours_Å": {"Ru92": "H162 1.86, 9 Ru at 2.58 to 2.73", "Ru97": "9 Ru at 2.54 to 2.75", "C158": "H163 1.11, H161 1.11, N159 1.33", "H162": "Ru92 1.86"}, "bader_charges_e": {"Ru92": -0.02, "Ru97": -0.01, "C158": 0.57, "H162": -0.17}, "work_function_eV": 3.84, "dipole_e_Å": 1.1}, {"state": "the products on the surface", "energy_eV": -0.69, "lengths_Å": {"C158–H162": 3.12, "H162–Ru92": 1.91, "C158–Ru97": 4.13}, "height_of_its_Hf_above_the_undisturbed_layer's_highest_heavy_atom_Å": -0.9, "bonded_neighbours_Å": {"Ru92": "H162 1.91, 9 Ru at 2.56 to 2.70", "Ru97": "H162 1.91, 9 Ru at 2.57 to 2.75", "C158": "H163 1.09, H161 1.10, N159 1.27", "H162": "Ru93 1.86, Ru97 1.91, Ru92 1.91"}, "bader_charges_e": {"Ru92": 0.02, "Ru97": 0.01, "C158": 0.72, "H162": -0.32}, "work_function_eV": 3.38, "dipole_e_Å": 1.51}], "notes_on_the_results": {"doubts": ["The search moved inhibitors by up to 1.8 Å across the face, and the energies include that. No barrier to those moves was calculated, so the layer may block more than this shows."]}}, {"sort": "scission of its Hf–NMe₂ bond", "equation": "Hf(NMe₂)₄ → Hf(NMe₂)₃* + NMe₂*, where the product has changes beyond this equation (1 N–H bond formed with the surface's H)"}, {"sort": "an attack at the inhibitor's own O–H", "equation": "[C₅H₆O₂]H* + Hf(NMe₂)₄ → [C₅H₆O₂]Hf(NMe₂)₃* + HNMe₂"}], "rates": {"celsius": [150, 250, 350], "gas_pressure_Pa": 10, "log10_collisions_with_a_site_per_second": [4.1, 4.1, 4.0], "the_whole_molecule": {"vibrations": "estimated", "entropy_of_adsorption_J_per_mol_K_at_250_C_and_1_bar": -215, "desorption": {"log10_prefactor_per_second_at_250_C": 19.1, "arrhenius_activation_energy_eV_at_250_C": {"r²SCAN+rVV10": 0.87, "rev-vdW-DF2": 0.71, "optB88-vdW": 1.05}, "log10_rate_constant_per_second": {"r²SCAN+rVV10": [8.7, 10.7, 12.1], "rev-vdW-DF2": [10.6, 12.2, "at once"], "optB88-vdW": [6.5, 9.0, 10.6], "spread": [4.1, 3.2, null]}}, "log10_share_of_sites_taken_if_it_did_not_react": {"r²SCAN+rVV10": [-4.6, -6.7, -8.0], "rev-vdW-DF2": [-6.4, -8.1, -9.3], "optB88-vdW": [-2.4, -4.9, -6.5], "spread": [4.0, 3.2, 2.8]}}, "reactions": [{"equation": "Hf(NMe₂)₄ → C₈H₂₃HfN₄* + H*, by C–H scission", "note": "By r²SCAN+rVV10 at 150 °C its H could return within a second, so its rate holds only if that H is carried off.", "vibrations": "estimated", "over_its_transition_state_from_the_bound_molecule": {"log10_prefactor_per_second_at_250_C": 10.1, "log10_rate_constant_per_second": {"r²SCAN+rVV10": [0.1, 2.0, 3.3], "rev-vdW-DF2": [-1.3, 0.9, 2.4], "optB88-vdW": [-1.7, 0.6, 2.1], "spread": [1.8, 1.4, 1.2]}}, "log10_rate_per_site_per_second_if_it_were_the_only_reaction": {"r²SCAN+rVV10": [-4.5, -4.6, -4.7], "rev-vdW-DF2": [-7.7, -7.2, -6.9], "optB88-vdW": [-4.1, -4.3, -4.4], "spread": [3.6, 2.9, 2.5]}}, {"equation": "Hf(NMe₂)₄ → Hf(NMe₂)₃* + NMe₂*, where the product has changes beyond this equation (1 N–H bond formed with the surface's H)"}, {"equation": "[C₅H₆O₂]H* + Hf(NMe₂)₄ → [C₅H₆O₂]Hf(NMe₂)₃* + HNMe₂, where the inhibitor's group is in square brackets", "vibrations": "estimated", "over_its_transition_state_from_the_bound_molecule": {"log10_prefactor_per_second_at_250_C": 12.1, "arrhenius_activation_energy_eV_at_250_C": {"r²SCAN+rVV10": 0.7, "rev-vdW-DF2": 0.61, "optB88-vdW": 0.52}, "log10_rate_constant_per_second": {"r²SCAN+rVV10": [3.7, 5.3, 6.4], "rev-vdW-DF2": [4.8, 6.2, 7.1], "optB88-vdW": [5.9, 7.1, 7.9], "spread": [2.2, 1.8, 1.5]}}, "log10_reverse_rate_constant_per_second": {"r²SCAN+rVV10": [-2.1, 1.0, 3.1], "rev-vdW-DF2": [-0.7, 2.2, 4.1], "optB88-vdW": [-1.0, 1.9, 3.9], "spread": [1.4, 1.2, 1.0]}, "desorption_of_its_by_product": {"log10_prefactor_per_second_at_250_C": 16.2, "arrhenius_activation_energy_eV_at_250_C": {"r²SCAN+rVV10": 0.55, "rev-vdW-DF2": 0.51, "optB88-vdW": 0.57}, "log10_rate_constant_per_second": {"r²SCAN+rVV10": [9.6, 10.9, 11.7], "rev-vdW-DF2": [10.1, 11.3, 12.0], "optB88-vdW": [9.3, 10.7, 11.5], "spread": [0.8, 0.6, 0.5]}}, "log10_chance_that_a_colliding_molecule_reacts_before_it_leaves": {"r²SCAN+rVV10": [-5.0, -5.5, -5.7], "rev-vdW-DF2": [-5.8, -6.0, -6.2], "optB88-vdW": [-0.7, -1.9, -2.7], "spread": [5.1, 4.1, 3.5]}, "log10_rate_per_site_per_second_if_it_were_the_only_reaction": {"r²SCAN+rVV10": [-0.9, -1.4, -1.6], "rev-vdW-DF2": [-1.6, -1.9, -2.1], "optB88-vdW": [3.4, 2.2, 1.3], "spread": [5.0, 4.1, 3.4]}}]}}, "on_the_layer_with_one_molecule_missing": {"the_layer_alone": {"room_above_the_roomiest_site_Å": 3.1, "work_function_eV": 3.71, "dipole_e_Å": 1.23}, "binding": {"value": {"quantity": "adsorption energy of the whole precursor, which is negative where it binds", "eV": {"r²SCAN+rVV10": -1.05, "optB88-vdW": -1.1, "rev-vdW-DF2": -0.82}, "agreement": "The slab's 3 methods with dispersion agree on the sign, and span 0.28 eV, or 27% of r²SCAN+rVV10's value."}, "held_by": "no bond or hydrogen bond, going by distances", "shortest_distances_Å": {"its H to the face's Ru": 2.04}, "height_of_its_Hf_above_the_undisturbed_layer's_highest_heavy_atom_Å": 2.6, "bader_charge_of_the_bound_molecule_e": 0.11}, "reactions": [{"sort": "scission of one of its C–H bonds", "equation": "Hf(NMe₂)₄ → C₈H₂₃HfN₄* + H*, by C–H scission", "outcome": "DFT converged a saddle, which in the learned potential leads from the whole precursor to the products. On the way in between the inhibitors, the potential found no hump that lay above both its own top of the reaction and a level 1.1 eV under the gas.", "values": [{"quantity": "energy of the saddle, from the layer and the gas apart", "eV": {"r²SCAN+rVV10": -0.47, "optB88-vdW": -0.43, "rev-vdW-DF2": -0.22}, "agreement": "The slab's 3 methods with dispersion agree on the sign, and span 0.25 eV, or 53% of r²SCAN+rVV10's value."}, {"quantity": "barrier, from the bound precursor to the saddle", "eV": {"r²SCAN+rVV10": 0.58, "optB88-vdW": 0.67, "rev-vdW-DF2": 0.6}, "agreement": "The slab's 3 methods with dispersion span 0.09 eV, or 16% of r²SCAN+rVV10's value."}, {"quantity": "that top less the same reaction's on the clean face, each from its own reactants apart, in its own cell and at its own best site, which needn't be the same one", "eV": {"r²SCAN+rVV10": 3.1, "optB88-vdW": 2.3, "rev-vdW-DF2": 2.62}, "agreement": "The slab's 3 methods with dispersion agree on the sign, and span 0.80 eV, or 26% of r²SCAN+rVV10's value."}, {"quantity": "reaction energy with all the products on the surface, from the layer and the gas apart", "eV": {"r²SCAN+rVV10": -1.13, "optB88-vdW": -0.92, "rev-vdW-DF2": -0.75}, "agreement": "The slab's 3 methods with dispersion agree on the sign, and span 0.38 eV, or 34% of r²SCAN+rVV10's value."}], "states": [{"state": "the reaction's top", "energy_eV": -0.47, "lengths_Å": {"C144–H147": 1.63, "H147–Ru79": 1.65, "C144–Ru79": 2.4}, "height_of_its_Hf_above_the_undisturbed_layer's_highest_heavy_atom_Å": 2.1, "bonded_neighbours_Å": {"Ru79": "H147 1.65, C144 2.40, 9 Ru at 2.64 to 2.72", "C144": "H149 1.09, H148 1.10, N145 1.39, Ru79 2.40", "H147": "Ru79 1.65"}, "bader_charges_e": {"Ru79": 0.05, "C144": 0.3, "H147": -0.06}, "work_function_eV": 3.3, "dipole_e_Å": 1.58}, {"state": "the products on the surface", "energy_eV": -1.13, "lengths_Å": {"C144–H147": 2.66, "H147–Ru79": 1.79, "C144–Ru79": 2.15}, "height_of_its_Hf_above_the_undisturbed_layer's_highest_heavy_atom_Å": 1.7, "bonded_neighbours_Å": {"Ru79": "H147 1.79, C144 2.15, 9 Ru at 2.57 to 2.80", "C144": "H149 1.10, H148 1.14, N145 1.42, Ru79 2.15", "H147": "Ru79 1.79, Ru99 1.82, Ru100 1.99"}, "bader_charges_e": {"Ru79": 0.18, "C144": 0.21, "H147": -0.24}, "work_function_eV": 3.49, "dipole_e_Å": 1.41}]}, {"sort": "scission of its Hf–NMe₂ bond", "equation": "Hf(NMe₂)₄ → Hf(NMe₂)₃* + NMe₂*"}, {"sort": "an attack at the inhibitor's own O–H", "equation": "[C₅H₆O₂]H* + Hf(NMe₂)₄ → [C₅H₆O₂]Hf(NMe₂)₃* + HNMe₂"}], "rates": {"celsius": [150, 250, 350], "gas_pressure_Pa": 10, "log10_collisions_with_a_site_per_second": [4.1, 4.1, 4.0], "the_whole_molecule": {"vibrations": "estimated", "entropy_of_adsorption_J_per_mol_K_at_250_C_and_1_bar": -215, "desorption": {"log10_prefactor_per_second_at_250_C": 19.1, "arrhenius_activation_energy_eV_at_250_C": {"r²SCAN+rVV10": 0.94, "rev-vdW-DF2": 0.7, "optB88-vdW": 0.99}, "log10_rate_constant_per_second": {"r²SCAN+rVV10": [7.9, 10.0, 11.5], "rev-vdW-DF2": [10.7, 12.3, "at once"], "optB88-vdW": [7.3, 9.6, 11.1], "spread": [3.4, 2.7, null]}}, "log10_share_of_sites_taken_if_it_did_not_react": {"r²SCAN+rVV10": [-3.7, -6.0, -7.4], "rev-vdW-DF2": [-6.5, -8.2, -9.3], "optB88-vdW": [-3.2, -5.5, -7.0], "spread": [3.3, 2.7, 2.3]}}, "reactions": [{"equation": "Hf(NMe₂)₄ → C₈H₂₃HfN₄* + H*, by C–H scission", "note": "By r²SCAN+rVV10 at 150 °C its H could return within a second, so its rate holds only if that H is carried off.", "vibrations": "estimated", "over_its_transition_state_from_the_bound_molecule": {"log10_prefactor_per_second_at_250_C": 11.6, "log10_rate_constant_per_second": {"r²SCAN+rVV10": [6.9, 7.8, 8.4], "rev-vdW-DF2": [6.7, 7.6, 8.3], "optB88-vdW": [5.8, 6.9, 7.7], "spread": [1.1, 0.9, 0.7]}}, "log10_rate_per_site_per_second_if_it_were_the_only_reaction": {"r²SCAN+rVV10": [3.1, 1.8, 1.0], "rev-vdW-DF2": [0.1, -0.6, -1.1], "optB88-vdW": [2.6, 1.4, 0.6], "spread": [3.0, 2.4, 2.1]}}, {"equation": "Hf(NMe₂)₄ → Hf(NMe₂)₃* + NMe₂*"}, {"equation": "[C₅H₆O₂]H* + Hf(NMe₂)₄ → [C₅H₆O₂]Hf(NMe₂)₃* + HNMe₂, where the inhibitor's group is in square brackets", "vibrations": "estimated", "over_its_transition_state_from_the_bound_molecule": {"log10_prefactor_per_second_at_250_C": 11.4, "arrhenius_activation_energy_eV_at_250_C": {"r²SCAN+rVV10": 0.15, "rev-vdW-DF2": 0.15, "optB88-vdW": 0.11}, "log10_rate_constant_per_second": {"r²SCAN+rVV10": [9.6, 9.9, 10.2], "rev-vdW-DF2": [9.6, 10.0, 10.2], "optB88-vdW": [10.1, 10.3, 10.5], "spread": [0.5, 0.4, 0.3]}}, "log10_reverse_rate_constant_per_second": {"r²SCAN+rVV10": [3.7, 5.7, 7.0], "rev-vdW-DF2": [4.2, 6.0, 7.3], "optB88-vdW": [3.0, 5.1, 6.5], "spread": [1.2, 0.9, 0.8]}, "log10_chance_that_a_colliding_molecule_reacts_before_it_leaves": {"r²SCAN+rVV10": [0.0, -0.4, -1.3], "rev-vdW-DF2": [-1.1, -2.4, -3.2], "optB88-vdW": [0.0, -0.1, -0.7], "spread": [1.1, 2.3, 2.5]}, "log10_rate_per_site_per_second_if_it_were_the_only_reaction": {"r²SCAN+rVV10": [4.1, 3.7, 2.7], "rev-vdW-DF2": [3.0, 1.7, 0.9], "optB88-vdW": [4.1, 4.0, 3.4], "spread": [1.1, 2.3, 2.5]}}]}}, "run_times": ["annealing of the layer with the learned potential PET-MAD and D3(BJ), 2 runs (142 to 156 atoms): 368 to 1,470 s each on 16 vCPUs (AMD EPYC).", "search for the precursor's poses on the layer with the learned potential PET-MAD and D3(BJ), 2 runs (179 to 193 atoms): 951 to 1,223 s each on 16 vCPUs (AMD EPYC, Intel Xeon).", "search for the precursor's reaction in the layer with the learned potential PET-MAD and D3(BJ), 6 runs (179 to 193 atoms): 2,088 to 5,170 s each on 16 vCPUs (AMD EPYC, Intel Xeon).", "r²SCAN+rVV10 relaxation of a molecule in the DFT code, with the learned potential PET-MAD choosing the steps (37 atoms): 101 s on 16 vCPUs (AMD EPYC).", "r²SCAN+rVV10 single point of a molecule in the DFT code, with a search for lower electronic states (37 atoms): 54 s on 16 vCPUs (AMD EPYC).", "r²SCAN+rVV10 relaxation, with the learned potential PET-MAD choosing the steps, 20 runs (142 to 193 atoms): 108 to 1,125 s each on 16 vCPUs (AMD EPYC, Intel Xeon).", "anneals by molecular dynamics, and relaxations with a learned potential, and not DFT, 12 runs (179 to 193 atoms): 77 to 218 s each on one shared H100.", "r²SCAN+rVV10 single point, with a search for lower electronic states, 14 runs (142 to 193 atoms): 1,815 to 3,194 s each on 16 vCPUs (AMD EPYC, Intel Xeon).", "r²SCAN+rVV10 search for a saddle in the DFT code, with the learned potential PET-MAD choosing the steps, 8 runs (179 to 193 atoms): 601 to 2,863 s each on 16 vCPUs (AMD EPYC, Intel Xeon).", "a run of the DFT code that needed more memory, 4 runs (193 atoms): 768 to 1,176 s each on 16 vCPUs (AMD EPYC).", "r²SCAN+rVV10 single point, with a search for lower electronic states, 4 runs (193 atoms): 1,019 to 1,387 s each on 32 vCPUs (AMD EPYC, Intel Xeon).", "r²SCAN+rVV10 held relaxation, with the learned potential PET-MAD choosing the steps (193 atoms): 575 s on 16 vCPUs (AMD EPYC).", "r²SCAN+rVV10 relaxation of a molecule in the DFT code, with the learned potential PET-MAD choosing the steps (10 atoms): 20 s on 8 vCPUs (AMD EPYC).", "r²SCAN+rVV10 single point of a molecule in the DFT code, with a search for lower electronic states (10 atoms): 21 s on 8 vCPUs (AMD EPYC).", "rev-vdW-DF2 single point, with a search for lower electronic states, 18 runs (142 to 193 atoms): 724 to 3,745 s each on 16 vCPUs (AMD EPYC, Intel Xeon).", "optB88-vdW single point, with a search for lower electronic states, 18 runs (142 to 193 atoms): 746 to 5,290 s each on 16 vCPUs (AMD EPYC, Intel Xeon).", "rev-vdW-DF2 single point of a molecule in the DFT code, with a search for lower electronic states (37 atoms): 31 s on 16 vCPUs (AMD EPYC).", "optB88-vdW single point of a molecule in the DFT code, with a search for lower electronic states (37 atoms): 23 s on 16 vCPUs (AMD EPYC).", "rev-vdW-DF2 single point of a molecule in the DFT code, with a search for lower electronic states (10 atoms): 14 s on 8 vCPUs (AMD EPYC).", "optB88-vdW single point of a molecule in the DFT code, with a search for lower electronic states (10 atoms): 15 s on 8 vCPUs (AMD EPYC)."]}